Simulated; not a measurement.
{"title": "A matched pair for the selective deposition of HfO₂: Hf(OtBu)₄, with butanal as the inhibitor, on W(110) and on HfO₂", "precursor": "Hf(OtBu)₄ [tetrakis(tert-butoxo)hafnium]", "inhibitor": "butanal", "co-reactant": "H₂O [water]", "method": "Plane-wave PAW DFT, on periodic slabs. Learned potentials quenched any glass and proposed the poses and paths, and r²SCAN+rVV10 refined the lowest, so it gives the structures, bond lengths and charges. The other functionals' energies are single points on those structures, with hybrids only where the slab has a gap. A lower pose or path may exist, and only a few sorts of first reaction were searched. On a layer those were up to three sorts at what is left of the surface, and one attack on the inhibitor.", "known_errors": "Such calculations failed our test of whether they predict a measured selectivity. A kinetic rule, which we fixed beforehand, turned their energies into a call of growth on one surface, on the other, or with no selectivity. It was right for 22 of 50 published cases (44%), where always saying “no selectivity” is right for 25. Of the 25 selective cases it got 6 and had 3 backwards, and it called 9 of the other 25 selective. Where all the functionals agreed it was right for 19 of 38. On 24 further cases it got 11, as does that same guess. This tests the slabs, the energies and that rule together, and says nothing of any one energy's accuracy. The simpler comparisons of rates that are given here weren't tested themselves, and neither they nor the methods' agreement should be read as a forecast of whether or where a film grows. Each surface is one small, ideal patch, which is taken to stay as it is. A rate is that of the most reactive site that was found, however scarce, so a face with few such sites can seem as reactive as one with many. Steps, grain boundaries, dirt, later reactions, the precursor's decomposition in the gas and the growth of nuclei are left out, so a ratio of first steps' rates isn't a film's selectivity. This method's transition states missed our check against measurements: r²SCAN+rVV10 put 18 of 19, mostly of small molecules on silicon and metals, lower against the gas than experiments do, and was off by 0.38 eV on average (76% of their mean size, or 3.7 decades in a rate at 250 °C), and rev-vdW-DF2 by 0.30 eV (59%). A second check judged r²SCAN+rVV10's mean errors by pass marks that we fixed beforehand. Its measurements are mostly of small molecules, and its desorptions mostly of weakly bound ones, near 200 K. The 55 free-energy barriers to desorption from metals were 22% off, mostly too high, which passes, but is no better than guessing one value for all (rev-vdW-DF2 was 30% off, mostly too low, and misses). Without Au and Ag r²SCAN+rVV10's error is 32%, which would miss. The 31 on bare oxides and graphite were 18% off, which passes (rev-vdW-DF2 was 29% off, and misses). The 20 prefactors of desorption were 1.5 decades off, mostly too high, which only just passes, but is no better than guessing one value for all. The 16 free-energy barriers to a first reaction on metals were 26% off, mostly too low, which misses (rev-vdW-DF2 was 26% off, mostly too low, and misses). The 14 free-energy barriers to a layer's decomposition on metals were 51% off, mostly too high, which misses, and is no better than guessing one value for all (rev-vdW-DF2 was 50% off, and misses). The worst was four times too high, in a perfect layer that left its fragments no free site, and 3 more layers gave no value. The 10 chances that a precursor reacts at a collision were 4.2 decades off, too high in 8, which misses, and is no better than guessing one value for all (rev-vdW-DF2 was 4.0 decades off, too high in 8, and misses). About half of those references are our estimates from the dose that saturates a face, whereas the calculation is for its best site. The 12 chances that H₂ or CH₄ reacts at a collision with a metal were 1.6 decades off, too high in 12, which passes (rev-vdW-DF2 was 1.0 decades off, too high in 10, and passes). The 43 full layers' densities were 27% off, which misses. On metals the outcome was right for 42 of 43 molecules that react on heating, and 18 of 27 that leave whole, which misses. Another 5 of its slowest cases hadn't ended. No rate was checked for a precursor of Mo, Ru or Hf, on a native oxide, or for any precursor on a layer.", "definitions": "Energies are electronic ones, in eV, with no zero-point term. A binding energy, a top and a reaction energy count from the surface and the molecule apart, and are negative where they lie lower. A reaction's top is its highest saddle, or what stands in for one, and its products may lie higher still. Its barrier is that top above the whole molecule's bound state, as it's given. No barrier was searched between that state and the gas or a path's start, so the desorption barrier is taken as the binding's size. A reaction's values are those of the site where its path was followed, and its product may lie lower at another. A table of the fastest reaction's rates takes each method's own fastest at each temperature. But on a layer each reaction's way in from the gas was followed too, and gives the top where it's the harder step. A layer's loss counts from the intact layer, with any co-reactant apart. It's that of one of the better-held molecules, so a weaker one may go sooner, and the last ones later. A method that has no value for it is given r²SCAN+rVV10's in the fates. Those and the uptakes are a freshly dosed layer's, before any co-reactant. A star marks what is bound to the surface, and ·H a molecule or ligand that has taken up a hydrogen.", "rates": {"about": "Rates are by transition-state theory, from each named method's energies on r²SCAN+rVV10's structures, with a value for each temperature. The spread is the range of the methods' logarithms. rev-vdW-DF2 and optB88-vdW are close kin, so their agreement shows little. Gases are ideal, with their translation, rigid rotation, symmetry number and spin. Calculated vibrations are r²SCAN+rVV10's harmonic ones, of the whole molecule and of the surface's light atoms that it engages. A small imaginary one counts as real, and any under 50 cm⁻¹ is raised to that. Estimated vibrations come from a rule of ours, which turns a gas's rigid motions into soft vibrations and is fitted to calculated ones, so their prefactors are only typical ones. On 919 calculated states, most of them outside that fit, it misses the free energy's thermal part by 12% on average (about 13-fold in a rate at 280 °C), and by far more with bulky ligands, so it's shifted to match a like calculated state where there is one. For a bulky precursor that is bonded or reacting on an insulator's layer, that shift instead comes from fits of ours to how tightly its structure is held, made on about 4,000 calculated states. With each face left out in turn, they miss those states' thermal part by 5% on average (about threefold in a rate at 250 °C). They're less sure in the most crowded states, and at a top that is no saddle. On a conductor's layer the same fits are used, and are less sure, since they were made on insulators. They're corrected there by half of their mean miss on the clean face, for that precursor or else for others. Every site is taken to cover 0.2 nm², to match the calculated one, to ignore its neighbours and to trap each molecule that strikes it while it's empty. Desorption follows from that by detailed balance. “At once” marks a constant over kT/h, about 10¹³ s⁻¹, where this theory fails and no spread is given. A reaction's rate is how fast an unreacted site is converted for good, if that were its only reaction. A product can fall back until its by-product leaves, or until a further step uses it up, which is assumed to take a second. Only the time that a site spends unreacted is counted, so a rate can exceed that step's. A layer's group that leaves as a molecule counts as lost only once it's in the gas. An H atom that splits off an arriving molecule on a metal is assumed not to return. The rate includes the wait for a molecule, so it can't exceed the collisions, and methods that all reach that limit may still differ on the barrier. Tunnelling, other conformers and a weakly bound molecule's free gliding are left out, so the spread isn't the whole error. These are single steps on an ideal face, and not rates of growth.", "celsius": [150, 250, 350], "pressures_Pa": {"precursor": 10, "inhibitor": 100, "co-reactant": 100}}, "surfaces": {"W(110)": {"is": "bare W(110)", "work_function_eV": {"r²SCAN+rVV10": 4.99}}, "HfO₂": {"is": "amorphous HfO₂ with 6.7 OH per nm²", "note": "This is one patch of 1.2 nm² of one glass, whose sites differ from each other and from other patches'.", "slab's_band_edges_from_the_vacuum_eV": {"r²SCAN+rVV10": {"highest_filled": -5.68, "lowest_empty": -1.39}, "HSE06-D3(BJ)": {"highest_filled": -6.37, "lowest_empty": -1.07}}}}, "precursor_on_the_clean_surfaces": {"W(110)": {"cell": "1.48 nm², 84 atoms before the gas, 3×3 k-points and 540 eV", "whole_molecule": {"held_by": "4 bonds between its Hf and the face's W and 3 bonds between its O and the face's W", "shortest_distances_Å": {"its Hf to the face's W": 2.77, "its O to the face's W": 2.11}, "its_most_stretched_bond": "Hf–O, by 15%", "bader_charge_of_the_bound_molecule_e": -0.73, "binding_energy_eV": {"r²SCAN+rVV10": -3.39, "rev-vdW-DF2": -2.69, "optB88-vdW": -2.88, "spread": "0.70 eV (21%)"}, "vibrations": "calculated", "desorption": {"log10_prefactor_per_second_at_250_C": 24.3, "log10_rate_constant_per_second": {"r²SCAN+rVV10": [-16.8, -8.9, -3.6], "rev-vdW-DF2": [-8.4, -2.1, 2.1], "optB88-vdW": [-10.8, -4.0, 0.5], "spread": [8.4, 6.8, 5.7]}}}, "fastest_reaction_by_r²SCAN+rVV10_at_250_C": {"equation": "Hf(OtBu)₄ → C₁₆H₃₅HfO₄* + H*, by C–H scission", "sort": "scission of one of its C–H bonds", "lengths_at_its_top_Å": {"C–H, parting": 1.47}, "bader_charge_of_the_gas's_atoms_at_its_end_e": -1.64, "barrier_eV": {"r²SCAN+rVV10": 0.48, "rev-vdW-DF2": 0.46, "optB88-vdW": 0.53, "spread": "0.07 eV (15%)"}, "top_eV": {"r²SCAN+rVV10": -2.91, "rev-vdW-DF2": -2.23, "optB88-vdW": -2.36, "spread": "0.68 eV (23%)"}, "reaction_energy_eV": {"r²SCAN+rVV10": -4.15, "rev-vdW-DF2": -3.29, "optB88-vdW": -3.38, "spread": "0.86 eV (21%)"}, "vibrations": "calculated", "log10_prefactor_per_second_at_250_C": 13.2}, "log10_rate_of_the_fastest_reaction_per_site_per_second": {"r²SCAN+rVV10": [4.1, 4.0, 4.0], "rev-vdW-DF2": [4.1, 4.0, 4.0], "optB88-vdW": [4.1, 4.0, 4.0], "spread": [0.0, 0.0, 0.0]}, "other_reactions": [{"equation": "Hf(OtBu)₄ → Hf(OtBu)₃* + OtBu*", "doubts": ["Some of these results are doubtful; see the notes after them."], "r²SCAN+rVV10": {"reaction_energy_eV": -3.65}, "notes_on_the_results": {"doubts": ["At 250 °C its product mostly falls back.", "On its path the molecule comes near its periodic image, so the values include that contact.", "Its reaction energy is that of a lower form of the product, to which no way was calculated."]}}]}, "HfO₂": {"cell": "2.39 nm², 210 atoms before the gas, 1×1 k-points and 540 eV", "whole_molecule": {"held_by": "2 bonds between its Hf and the face's O, 1 bond between its O and the face's Hf and 3 hydrogen bonds between its O and the face's H", "shortest_distances_Å": {"its Hf to the face's O": 2.16, "its O to the face's Hf": 2.27, "its O to the face's H": 1.61}, "its_most_stretched_bond": "Hf–O, by 17%", "bader_charge_of_the_bound_molecule_e": 0.02, "binding_energy_eV": {"r²SCAN+rVV10": -2.5, "rev-vdW-DF2": -1.85, "optB88-vdW": -2.44, "HSE06-D3(BJ)": -2.52, "ωB97M-V": -2.71, "spread": "0.86 eV (34%)"}, "vibrations": "calculated", "desorption": {"log10_prefactor_per_second_at_250_C": 25.4, "log10_rate_constant_per_second": {"r²SCAN+rVV10": [-3.1, 2.4, 6.1], "rev-vdW-DF2": [4.8, 8.7, 11.4], "optB88-vdW": [-2.4, 3.0, 6.5], "HSE06-D3(BJ)": [-3.2, 6.0], "ωB97M-V": [-5.5, 0.4, 4.4]}}}, "fastest_reaction_by_r²SCAN+rVV10_at_250_C": {"equation": "O–H* + Hf(OtBu)₄ → O–Hf(OtBu)₃* + tBuOH", "sort": "exchange of its OtBu with the face's O–H", "lengths_at_its_top_Å": {"O–H, parting": 1.21, "H–O, forming": 1.22, "Hf–O, forming": 2.18}, "barrier_eV": {"r²SCAN+rVV10": 0.43, "rev-vdW-DF2": 0.34, "optB88-vdW": 0.39, "HSE06-D3(BJ)": 0.38, "ωB97M-V": 0.58, "spread": "0.24 eV (56%)"}, "top_eV": {"r²SCAN+rVV10": -2.08, "rev-vdW-DF2": -1.5, "optB88-vdW": -2.05, "HSE06-D3(BJ)": -2.13, "ωB97M-V": -2.12, "spread": "0.63 eV (30%)"}, "reaction_energy_with_the_by_product_in_the_gas_eV": {"r²SCAN+rVV10": -1.41, "rev-vdW-DF2": -1.07, "optB88-vdW": -1.36, "HSE06-D3(BJ)": -1.52, "ωB97M-V": -1.38, "spread": "0.45 eV (32%)"}, "desorption_barrier_of_the_by_product_eV": {"r²SCAN+rVV10": 0.82, "rev-vdW-DF2": 0.6, "optB88-vdW": 0.87, "HSE06-D3(BJ)": 0.81, "ωB97M-V": 0.93, "spread": "0.33 eV (40%)"}, "vibrations": "calculated", "log10_prefactor_per_second_at_250_C": 13.3, "notes_on_the_results": {"doubts": ["A neighbouring proton served, and at the path's end its group hasn't got the reacting group's own in return."]}}, "log10_rate_of_the_fastest_reaction_per_site_per_second": {"r²SCAN+rVV10": [4.1, 4.0, 4.0], "rev-vdW-DF2": [4.1, 4.0, 3.7], "optB88-vdW": [4.1, 4.0, 4.0], "HSE06-D3(BJ)": [4.1, 4.0, 4.0], "ωB97M-V": [4.1, 4.0, 4.0], "spread": [0.0, 0.0, 0.3]}, "other_reactions": [{"equation": "Hf(OtBu)₄ → Hf(OtBu)₃* + OtBu*", "doubts": ["Its top is the highest structure on the lowest way through all that DFT's search calculated, and may be no true saddle.", "Some of these results are doubtful; see the notes after them."], "r²SCAN+rVV10": {"reaction_energy_eV": -1.97}, "notes_on_the_results": {"doubts": ["At 250 °C its product mostly falls back.", "Its reaction energy is that of a lower form of the product, to which no way was calculated."]}}]}}, "inhibitor_on_the_clean_surfaces": {"W(110)": {"cell": "1.13 nm², 64 atoms before the gas, 3×3 k-points and 540 eV", "whole_molecule": {"held_by": "2 bonds between its O and the face's W and 4 bonds between its C and the face's W", "shortest_distances_Å": {"its O to the face's W": 2.07, "its C to the face's W": 2.24}, "its_most_stretched_bond": "C–O, by 20%", "bader_charge_of_the_bound_molecule_e": -1.05, "binding_energy_eV": {"r²SCAN+rVV10": -2.76, "rev-vdW-DF2": -2.35, "optB88-vdW": -2.26, "spread": "0.50 eV (18%)"}, "vibrations": "calculated", "desorption": {"log10_prefactor_per_second_at_250_C": 18.8, "log10_rate_constant_per_second": {"r²SCAN+rVV10": [-13.9, -7.7, -3.4], "rev-vdW-DF2": [-9.1, -3.8, -0.2], "optB88-vdW": [-8.0, -2.9, 0.6], "spread": [5.9, 4.8, 4.0]}}}, "fastest_reaction_by_r²SCAN+rVV10_at_250_C": {"equation": "butanal → C₄H₇O* + H*, by C–H scission", "doubts": ["Some of these results are doubtful; see the notes after them."], "sort": "scission of one of its C–H bonds", "lengths_at_its_top_Å": {"C–H, parting": 1.56}, "bader_charge_of_the_gas's_atoms_at_its_end_e": -1.64, "barrier_eV": {"r²SCAN+rVV10": 0.34, "rev-vdW-DF2": 0.33, "optB88-vdW": 0.36, "spread": "0.03 eV (9%)"}, "top_eV": {"r²SCAN+rVV10": -2.42, "rev-vdW-DF2": -2.02, "optB88-vdW": -1.9, "spread": "0.52 eV (21%)"}, "reaction_energy_eV": {"r²SCAN+rVV10": -3.08, "rev-vdW-DF2": -2.65, "optB88-vdW": -2.55, "spread": "0.53 eV (17%)"}, "vibrations": "calculated", "log10_prefactor_per_second_at_250_C": 13.2, "notes_on_the_results": {"doubts": ["By r²SCAN+rVV10 at 250 °C its H could return within a second, so its rate holds only if that H is carried off.", "Its reaction energy is that of a lower form of the product, to which no way was calculated."]}}, "log10_rate_of_the_fastest_reaction_per_site_per_second": {"r²SCAN+rVV10": [5.5, 5.4, 5.4], "rev-vdW-DF2": [5.5, 5.4, 5.4], "optB88-vdW": [5.5, 5.4, 5.4], "spread": [0.0, 0.0, 0.0]}}, "HfO₂": {"cell": "1.19 nm², 105 atoms before the gas, 1×1 k-points and 540 eV", "whole_molecule": {"held_by": "1 bond between its O and the face's Hf", "shortest_distances_Å": {"its O to the face's Hf": 2.38}, "bader_charge_of_the_bound_molecule_e": 0.0, "binding_energy_eV": {"r²SCAN+rVV10": -1.22, "rev-vdW-DF2": -1.01, "optB88-vdW": -1.24, "HSE06-D3(BJ)": -1.23, "ωB97M-V": -1.28, "spread": "0.27 eV (22%)"}, "vibrations": "calculated", "desorption": {"log10_prefactor_per_second_at_250_C": 17.8, "log10_rate_constant_per_second": {"r²SCAN+rVV10": [4.5, 7.1, 8.8], "rev-vdW-DF2": [7.0, 9.1, 10.5], "optB88-vdW": [4.4, 7.0, 8.7], "HSE06-D3(BJ)": [4.5, 7.0, 8.7], "ωB97M-V": [3.9, 6.5, 8.3], "spread": [3.1, 2.6, 2.2]}}}, "fastest_reaction_by_r²SCAN+rVV10_at_250_C": {"equation": "butanal → C₄H₇O* + H*, as an enolate", "doubts": ["Some of these results are doubtful; see the notes after them."], "sort": "loss of a proton from the carbon next to its C=O", "lengths_at_its_top_Å": {"C–H, parting": 1.37, "H–O, forming": 1.28, "O–Hf, forming": 2.19}, "bader_charge_of_the_gas's_atoms_at_its_end_e": -0.1, "barrier_eV": {"r²SCAN+rVV10": 0.86, "rev-vdW-DF2": 0.85, "optB88-vdW": 0.95, "HSE06-D3(BJ)": 0.96, "ωB97M-V": 1.2, "spread": "0.35 eV (41%)"}, "top_eV": {"r²SCAN+rVV10": -0.36, "rev-vdW-DF2": -0.16, "optB88-vdW": -0.28, "HSE06-D3(BJ)": -0.27, "ωB97M-V": -0.08, "spread": "0.28 eV (78%)"}, "reaction_energy_eV": {"r²SCAN+rVV10": -0.99, "rev-vdW-DF2": -0.76, "optB88-vdW": -0.91, "HSE06-D3(BJ)": -1.02, "ωB97M-V": -0.86, "spread": "0.26 eV (26%)"}, "vibrations": "calculated", "log10_prefactor_per_second_at_250_C": 12.6, "notes_on_the_results": {"doubts": ["By r²SCAN+rVV10 at 250 °C its product mostly falls back, so its rate rests on the assumed further step, and would be higher if that is quicker.", "Its reaction energy is that of a lower form of the product, to which no way was calculated."]}}, "log10_rate_of_the_fastest_reaction_per_site_per_second": {"r²SCAN+rVV10": [-5.0], "rev-vdW-DF2": [-4.0, -5.7, -6.8], "optB88-vdW": [-3.4, -4.3, -5.6], "HSE06-D3(BJ)": [-2.0, -3.2, -4.7], "ωB97M-V": [-4.2, -4.6, -5.8]}, "other_reactions": [{"equation": "butanal → butanal*, bound by its C and its O", "r²SCAN+rVV10": {"reaction_energy_eV": -0.92}, "notes_on_the_results": {"doubts": ["At 250 °C its product mostly falls back."]}}, {"equation": "O–H* + butanal → O–(butanal·H)*", "r²SCAN+rVV10": {"reaction_energy_eV": -0.75}, "notes_on_the_results": {"doubts": ["At 250 °C its product mostly falls back.", "A neighbouring proton served, and at the path's end its group hasn't got the reacting group's own in return."]}}]}}, "inhibitor_layers": {"W(110)": {"form": "a layer of C₄H₇O from butanal, held by O–W and C–W bonds (butanal → C₄H₇O* + ½ H₂)", "height_Å": 5.2, "bonds_to_the_face": {"C–W": {"mean_Å": 2.38}, "O–W": {"for_each_molecule": 1.5, "mean_Å": 2.09}}, "share_of_the_face_hidden_from_above": 0.92, "widest_opening_from_above_Å": 1.2, "widest_opening_with_one_missing_Å": 2.7, "energy_of_adding_the_first_eV": {"r²SCAN+rVV10": -2.32, "rev-vdW-DF2": -2.05, "optB88-vdW": -1.98, "spread": "0.34 eV (15%)"}, "loss_by_H₂O": {"equation": "C₄H₇O* + H₂O → butanal + OH*", "doubts": ["Some of these results are doubtful; see the notes after them."], "top_eV": {"r²SCAN+rVV10": 0.64, "rev-vdW-DF2": 0.76, "optB88-vdW": 0.74, "spread": "0.12 eV (19%)"}, "reaction_energy_with_the_by_product_in_the_gas_eV": {"r²SCAN+rVV10": 1.0, "rev-vdW-DF2": 0.95, "optB88-vdW": 0.92, "spread": "0.08 eV (8%)"}, "vibrations": "calculated", "log10_rate_per_molecule_per_second": {"r²SCAN+rVV10": [-6.5, -5.0], "rev-vdW-DF2": [-7.9, -6.1, -4.9], "optB88-vdW": [-7.7, -4.8]}, "notes_on_the_results": {"doubts": ["A stretch of its way has no located saddle, and a higher one may lie there.", "The layer is crowded, in that its weakest molecule gains 0.4 eV less than a lone one in r²SCAN+rVV10. Any one molecule's loss can relieve that, so a fast loss may only thin the layer."]}}}, "HfO₂": {"no_layer": "No layer was built, since by r²SCAN+rVV10 the whole molecule leaves within a second even at 100 °C, and no reaction that was found would leave a lasting product within an hour at 1 kPa and up to 400 °C."}}, "precursor_on_a_full_layer": {"W(110)": {"cell": "1.48 nm², with 156 atoms in the slab and its layer, 2×2 k-points and a cutoff of 540 eV", "whole_molecule": {"held_by": "no bond or hydrogen bond, going by distances", "shortest_distances_Å": {"its H to an inhibitor's H": 2.19}, "height_of_its_Hf_above_the_undisturbed_layer's_highest_heavy_atom_Å": 3.0, "bader_charge_of_the_bound_molecule_e": 0.02, "binding_energy_eV": {"r²SCAN+rVV10": -0.79, "rev-vdW-DF2": -0.6, "optB88-vdW": -1.05, "spread": "0.45 eV (57%)"}, "vibrations": "estimated", "desorption": {"log10_rate_constant_per_second": {"r²SCAN+rVV10": [12.8, "at once", "at once"], "rev-vdW-DF2": ["at once", "at once", "at once"], "optB88-vdW": [9.7, 11.9, "at once"]}}}, "fastest_reaction_by_r²SCAN+rVV10_at_250_C": {"equation": "Hf(OtBu)₄ → C₁₆H₃₅HfO₄* + H*, by C–H scission", "doubts": ["Some of these results are doubtful; see the notes after them."], "sort": "scission of one of its C–H bonds", "lengths_at_its_top_Å": {"C–H, parting": 1.68}, "barrier_eV": {"r²SCAN+rVV10": 2.58, "rev-vdW-DF2": 2.69, "optB88-vdW": 2.78, "spread": "0.20 eV (8%)"}, "top_eV": {"r²SCAN+rVV10": 1.8, "rev-vdW-DF2": 2.09, "optB88-vdW": 1.74, "spread": "0.35 eV (19%)"}, "reaction_energy_eV": {"r²SCAN+rVV10": 0.96, "rev-vdW-DF2": 1.35, "optB88-vdW": 0.99, "spread": "0.39 eV (41%)"}, "vibrations": "estimated", "log10_prefactor_per_second_at_250_C": 10.7, "notes_on_the_results": {"doubts": ["By r²SCAN+rVV10 at 250 °C its H could return within a second, so its rate holds only if that H is carried off."]}}, "log10_rate_of_the_fastest_reaction_per_site_per_second": {"r²SCAN+rVV10": [-26.2, -22.4, -19.8], "rev-vdW-DF2": [-29.6, -25.2, -22.2], "optB88-vdW": [-25.5, -21.9, -19.4], "spread": [4.1, 3.3, 2.8]}}}, "precursor_on_a_layer_with_one_molecule_missing": {"W(110)": {"cell": "1.48 nm², with 144 atoms in the slab and its layer, 2×2 k-points and a cutoff of 540 eV", "whole_molecule": {"held_by": "no bond or hydrogen bond, going by distances", "shortest_distances_Å": {"its H to the face's W": 2.75}, "height_of_its_Hf_above_the_undisturbed_layer's_highest_heavy_atom_Å": 2.5, "bader_charge_of_the_bound_molecule_e": 0.01, "binding_energy_eV": {"r²SCAN+rVV10": -1.15, "rev-vdW-DF2": -0.95, "optB88-vdW": -1.45, "spread": "0.50 eV (43%)"}, "vibrations": "estimated", "desorption": {"log10_prefactor_per_second_at_250_C": 20.8, "log10_rate_constant_per_second": {"r²SCAN+rVV10": [8.5, 10.9, 12.5], "rev-vdW-DF2": [10.8, 12.7, "at once"], "optB88-vdW": [4.9, 8.0, 10.0], "spread": [5.9, 4.7, null]}}}, "fastest_reaction_by_r²SCAN+rVV10_at_250_C": {"equation": "Hf(OtBu)₄ → C₁₆H₃₅HfO₄* + H*, by C–H scission", "doubts": ["Some of these results are doubtful; see the notes after them."], "sort": "scission of one of its C–H bonds", "lengths_at_its_top_Å": {"C–H, parting": 1.59}, "barrier_eV": {"r²SCAN+rVV10": 1.01, "rev-vdW-DF2": 1.08, "optB88-vdW": 1.15, "spread": "0.14 eV (14%)"}, "top_eV": {"r²SCAN+rVV10": -0.14, "rev-vdW-DF2": 0.13, "optB88-vdW": -0.3, "spread": "0.43 eV (307%)"}, "reaction_energy_eV": {"r²SCAN+rVV10": -1.15, "rev-vdW-DF2": -0.71, "optB88-vdW": -1.13, "spread": "0.44 eV (38%)"}, "vibrations": "estimated", "log10_prefactor_per_second_at_250_C": 11.2, "notes_on_the_results": {"doubts": ["By r²SCAN+rVV10 at 250 °C its H could return within a second, so its rate holds only if that H is carried off."]}}, "log10_rate_of_the_fastest_reaction_per_site_per_second": {"r²SCAN+rVV10": [-2.7, -3.3, -3.7], "rev-vdW-DF2": [-5.9, -5.9, -5.9], "optB88-vdW": [-0.8, -1.8, -2.4], "spread": [5.1, 4.1]}}}, "comparison": {"about": "These are calculated steps on ideal slabs, and no forecast of whether or where a film grows, even where the methods agree. A rule that we built on such steps called 22 of 50 published cases of selective deposition rightly (44%), where always saying “no selectivity” gets 25. What follows comes from the same states as the rates above. The precursor's uptake is how often an empty site gains it for at least a second. Where the bound molecule stays that long, every collision is assumed to count, less any that a calculated saddle before that state turns back. Otherwise it's the collisions times the chance of its likeliest reaction that leaves its central atom there. It has a range where a product can fall back or carry that atom off, or where the whole molecule, if it ignored its neighbours, would fill most sites but leaves within a second, as the further step that uses that state up takes a second or no time. Where r²SCAN+rVV10 has a by-product leave within that second, its calculated exit is the further step, and gives no range. By our own criterion the inhibitor stays where a lone molecule takes the layer's form within 100 s at 100 Pa, and then can't return to the gas within a second. A form that loses an H to a metal, or an acidic one to a bare metallic nitride's N or a metal's adsorbed O (whose hop to the metal is assumed), stays instead unless it's over 0.2 eV uphill in free energy, with that H adsorbed or gone as H₂ at 0.1 Pa, and always where we lack the H's energy. The layer is then taken to be complete, unless heat removes one of its molecules, or takes one over the top of a scission on a metal (other than a β hydrogen's), within a second, which may only thin it, and the precursor then has no rate. Nor has it where a form that wouldn't last crosses such a top, or loses one of two fragments other than H, sooner than it returns to the gas. Otherwise, where no form stays the surface is taken to be clean, though a few molecules may still break there, and where only another form does, whose layer wasn't calculated, the precursor has no rate. A layer is full by our own cut-off on what a further molecule gains, and a missing molecule's site is as it was before the inhibitor came. Further bonds, cross-links and reactions of a molecule's leftover ligands are left out, and only a few sorts of loss were searched. A form that has given off a by-product is assumed not to return, though on a hydroxylated oxide it might, by taking a neighbouring OH's proton.", "the_inhibitor's_fate": {"W(110)": {"note": "These leave out its decomposition, which has no calculated rate.", "r²SCAN+rVV10": ["stays unless it decomposes", "stays unless it decomposes", "stays unless it decomposes"], "rev-vdW-DF2": ["stays unless it decomposes", "stays unless it decomposes", "stays unless it decomposes"], "optB88-vdW": ["stays unless it decomposes", "stays unless it decomposes", "stays unless it decomposes"]}, "HfO₂": {"r²SCAN+rVV10": ["doesn't stay", "doesn't stay", "doesn't stay"], "rev-vdW-DF2": ["doesn't stay", "doesn't stay", "doesn't stay"], "optB88-vdW": ["doesn't stay", "doesn't stay", "doesn't stay"], "HSE06-D3(BJ)": ["doesn't stay", "doesn't stay", "doesn't stay"], "ωB97M-V": ["doesn't stay", "doesn't stay", "doesn't stay"]}}, "log10_of_the_precursor's_uptake_on_W(110)_over_that_on_HfO₂": {"without the inhibitor": {"r²SCAN+rVV10": [0.0, 0.0, 0.0], "rev-vdW-DF2": [0.0, 0.0, 0.3], "optB88-vdW": [0.0, 0.0, 0.0], "spread": [0.0, 0.0, 0.3]}}, "at_250_C": {"the inhibitor": "By r²SCAN+rVV10, on W(110) the inhibitor stays unless it decomposes, and on HfO₂ it doesn't stay. On W(110) no rate is given for the layer's loss by heat. On HfO₂ the inhibitor might stay by a reaction that was only partly calculated.", "without the inhibitor": "By r²SCAN+rVV10, on W(110) the precursor binds by 3.4 eV and stays, and is assumed to be taken up at every collision, which is an upper limit, as any barrier on its way in is left out. On HfO₂ the precursor is taken up by reacting (O–H* + Hf(OtBu)₄ → O–Hf(OtBu)₃* + tBuOH), at about 10^4 s⁻¹. Its calculated uptake is within tenfold on the two by all 3 methods. It's over 1 s⁻¹ on both by all 3 methods."}}}